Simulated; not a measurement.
{"formula": "SrTiN2", "space_group": "P4/nmm", "property": "point defect", "of": {"defect": "interstitial N"}, "method": {"name": "HSE06 supercell at one k-point, with the atoms held where r²SCAN left them after a search in PBEsol, and corrected for its size", "program": "VASP 6.6.1, with our DFT code for the band gap and the permittivities, and pydefect 0.10.1 for the correction", "known_error": "This sort of defect wasn't checked systematically, but donors' levels deeper than 0.1 eV were 0.3 eV from measured ones on average, and anion vacancies' 0.5 eV."}, "notes": ["Charges from +1 to −3 were calculated, in a supercell of 64 atoms whose images lie 10.9 Å apart. There, at one mean-value k-point, away from Γ, VASP relaxed 18 defect structures with PBEsol, and then, with r²SCAN, the best at each charge that the defect held. A relaxation stops, often at its first step in the second functional, once it is predicted to gain under 4 meV more in the first or 8 meV in the second, and that gain is counted. One that runs out of steps may have up to 50 meV left. The size correction (after Kumagai and Oba) uses a static permittivity of 19 to 28 by axis.", "Each charge's spin was chosen at a k-point that splits degenerate levels, and in PBEsol unless another came close there, so a higher one may be the true one. Only its likeliest places were calculated, so a lower one may have been missed. Only the nearest neighbours are listed, so longer bonds may be left out.", "The remaining notes are on the crystal's structure and ground state.", "The gap in r²SCAN is typically 20 to 30% too narrow, by our tests."], "caution": "Some of these results are doubtful; see the notes after them.", "structure": {"origin_choice": 2, "cell": {"a": 3.879, "c": 7.706}, "sites": [["Sr", "2c", 0.25, 0.25, 0.3382], ["Ti", "2c", 0.25, 0.25, 0.9133], ["N", "2a", 0.75, 0.25, 0], ["N", "2c", 0.25, 0.25, 0.6765]], "relaxed_in": "r²SCAN", "starting_structure": "a calculated one from the Materials Project"}, "values": {"host_band_gap_eV": 1.96, "stable_charges": [1, 0], "transition_levels": [{"charges": "+1/0", "above_valence_band_eV": 0.8, "below_conduction_band_eV": 1.16}]}, "ground_state": {"method": "r²SCAN", "program": "our DFT code", "energy_above_hull_meV_per_atom": 0, "magnetic_order": "none"}, "notes_on_the_results": {"notes": ["VASP then ran HSE06 on four of the defect's structures and on the perfect cell, with the atoms held. Those are the states that were stable in r²SCAN or might become so, and the hybrid hasn't tested any other charge. The valence-band top is the perfect cell's highest level, moved by r²SCAN's step from its k-point to the true top, and the gap of 2.0 eV is HSE06's by our DFT code.", "As the Fermi level rises through the gap, the defect's charge goes from +1 to 0. (+1/0) lies 0.80 eV above the valence-band top and 1.16 eV below the conduction-band bottom. No negative state was found to be stable in the gap (though the crossing (0/−1) lies only 0.05 eV inside the conduction band).", "Counting from the valence-band top, the study from r²SCAN's energies, in the same gap, has (+1/0) at 0.82 eV.", "At a charge of 0, with one unpaired electron and 82% of the atoms' spin on two N, it has 1 N at 1.35 Å. At a charge of +1, it has 1 N at 1.25 Å.", "At a charge of +1, HSE06 leaves a force of 1.4 eV/Å, net of any in the perfect cell, on an atom, so that state might gain up to some tenths of an eV by relaxing."]}, "run_times": {"this_property": ["Our DFT code, r²SCAN single point (8 atoms, 72 k-points): 4 s on 4 vCPUs (AMD EPYC).", "Our DFT code, HSE06 single point with band energies (8 atoms, 128 k-points, bands at 4 k-points): 36 s on 16 vCPUs (Intel Xeon).", "Our DFT code, r²SCAN single point with band energies (8 atoms, 216 k-points, bands at 4 k-points): 6 s on 4 vCPUs (Intel Xeon 6975P-C).", "Our DFT code, r²SCAN DFPT Γ-point phonons, permittivity and Born charges with their ground state (8 atoms, 192 k-points, further k-points of its own for the field's response): 53 s on 4 vCPUs (Intel Xeon 6975P-C).", "pydefect, finite-size charge corrections, 27 runs: 2 to 4 s each on 4 vCPUs, summing to 68 s.", "Its runs, timed or not, include those on the perfect crystal, and the semilocal search for the defect's structures."]}}